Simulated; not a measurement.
{"material": "amorphous SiO₂/largely crystalline HfO₂ with an oxide layer of 50% Cs and 50% Nb", "family": "dipole layers between amorphous silica and largely crystalline hafnia", "design": {"dopant": "Cs", "codopant": "Nb", "share": 50}, "added_cations_1e14_per_cm2": {"Cs": 3.63, "Nb": 3.63}, "method": "Learned potentials made this structure. NEP89 quenched the two films, and PET-MAD relaxed them, and then, with every mass set to 25 u, melted the middle of the stack at 5000 K, held it at 3200 K for 4.5 ps, cooled it to 1400 K in 9 ps and then to 100 K, and relaxed it. r²SCAN at 500 eV (PAW, Γ point, dipole correction) then relaxed it for up to 12 steps, towards 0.12 eV/Å. Atoms tagged 0 stayed where the potentials put them, and those tagged 2 moved as one body. The undoped stacks' and crystalline oxides' values were calculated beforehand in the DFT code, with the same PAW files. A threshold shift is the vacuum step of a blank, which is the same stack with a layer of HfO₂, less this stack's.", "check_against_measurements": "This method missed its check: for six elements, differences between mean shifts were 0.32 V off, where 0.25 was allowed and predicting no change gives 0.44. That supports a large change's direction, and not its size. The other quantities are unchecked. No measured shift was compared for Cs. No measured shift was compared for Nb.", "limits": "There is no silicon channel, gate metal or fixed charge, and the layer was put at the interface by hand. The potentials have no explicit long-range electrostatics. PET-MAD's energies favour large dipoles more than r²SCAN's do, so it probably exaggerates differences between layers. The slab's free faces can set its gap. The melt's height is fixed by an assumed volume for each oxide, which the added thickness mostly repeats.", "note": "This is one small glass. Its step scatters from glass to glass by 0.6 to 1.2 V, depending on the layer, so only the mean of many is a prediction. A state's shares are as the DFT code divides it among the atoms, and another division would give other shares.", "zero_of_the_shifts": "The blank only adds HfO₂ to HfO₂, which should shift nothing, yet its vacuum step lies 0.26 ± 0.05 V from that of the stack with no layer, for an unknown cause. So the zero of these shifts is unsure by about that much, and those from the blank were mostly more negative than the measured ones.", "threshold_shift_of_all_cells_V": {"mean": -1.12, "standard_error": 0.103, "cells": 126, "mean_from_the_stack_with_no_layer": -0.86}, "r2SCAN": {"vacuum_step_hafnia_less_silica_eV": -0.635, "slab_gap_eV": 3.27, "highest_filled_state_shares": {"O": 0.95, "Si": 0.0, "Hf": 0.05, "Cs": 0.0, "Nb": 0.0}, "lowest_empty_state_shares": {"O": 0.32, "Si": 0.0, "Hf": 0.02, "Cs": 0.01, "Nb": 0.65}, "threshold_shift_V": -0.889, "largest_force_left_eV_per_angstrom": 0.854, "dopants": {"Cs": {"effective_coordination_number": 4.92, "oxygen_bond_angstrom": 3.017, "share_of_its_oxygens_on_Si": 0.24, "share_of_its_oxygens_on_Hf": 0.71}, "Nb": {"effective_coordination_number": 4.64, "oxygen_bond_angstrom": 1.93, "share_of_its_oxygens_on_Si": 0.12, "share_of_its_oxygens_on_Hf": 0.56}}, "Si_O_Si_bridges": 46, "oxygens_on_one_Si": 4, "O_O_bonds": 0}, "structure_from_the_learned_potentials": {"cell_angstrom": [10.5, 10.5, 30.0], "elements": "O Si Si O O O Si O O O O Si O Si Si O Si Si O O O Si Si O O O O O O O O O Si O O O Si Si O O O Si O O O O Si O Si O Si O O O O Si O O Si Si O O Si Si O O Si O Si O O O Hf O O Hf O O Hf O O O Hf Hf Hf O O Hf O O Hf O O Hf O O O Hf O O O O O O Hf Hf O O O O O O O O O O O Hf Hf O O O O O O Hf Hf O O Hf O O Hf Hf Hf O O O O Hf O Hf Hf Hf O O Cs Cs O Nb O O O O Cs Cs O O O Nb Nb O O Nb", "tags": "11011110011110101111101110110111100101000000001100000110011111001001000012212211222112212211122211111112211121121222122111212212221122222111122111111111111111111111", "positions_angstrom": [[1.707, 2.699, 9.478], [1.868, 8.16, 9.283], [0.545, 3.571, 8.747], [0.82, 2.426, 11.929], [10.257, 4.337, 9.941], [8.481, 2.647, 11.724], [4.928, 2.578, 11.562], [4.433, 6.752, 5.16], [5.133, 9.379, 5.656], [8.474, 9.698, 10.514], [4.876, 5.516, 9.425], [9.562, 5.584, 10.683], [9.692, 0.469, 12.505], [8.955, 9.348, 6.796], [2.758, 8.869, 13.552], [5.259, 4.156, 5.216], [0.335, 7.813, 11.821], [8.666, 9.75, 12.142], [1.566, 8.113, 12.759], [5.166, 2.148, 9.985], [8.329, 5.189, 11.693], [8.358, 6.497, 8.05], [3.742, 9.989, 10.926], [6.025, 3.753, 11.949], [3.385, 3.143, 11.623], [4.256, 7.725, 7.597], [8.937, 6.578, 9.564], [0.167, 6.218, 11.652], [6.817, 6.023, 7.974], [5.208, 1.386, 12.597], [9.441, 8.358, 12.453], [7.285, 9.93, 12.92], [5.807, 0.79, 9.299], [9.848, 2.943, 7.772], [9.446, 10.3, 8.01], [3.839, 9.298, 12.383], [4.066, 5.213, 5.594], [2.155, 2.272, 10.972], [5.896, 3.523, 7.626], [5.955, 1.586, 5.7], [10.474, 4.151, 5.483], [6.244, 3.152, 6.08], [1.408, 8.662, 7.833], [2.59, 8.597, 5.592], [10.284, 9.016, 5.871], [8.441, 7.936, 7.37], [7.503, 3.855, 11.285], [9.907, 1.329, 10.035], [6.064, 0.06, 6.314], [7.864, 3.404, 5.894], [1.165, 8.214, 6.3], [2.559, 4.74, 5.146], [1.379, 4.453, 7.649], [7.393, 1.075, 9.204], [2.74, 0.764, 10.976], [1.242, 4.994, 6.098], [0.971, 6.608, 6.129], [2.479, 6.635, 9.176], [9.857, 1.785, 11.592], [8.812, 0.323, 9.389], [5.259, 10.179, 10.361], [7.21, 4.084, 9.71], [9.262, 3.897, 6.558], [3.867, 6.323, 8.387], [3.103, 8.996, 9.85], [5.434, 0.229, 7.814], [4.122, 8.143, 5.999], [0.633, 8.349, 10.311], [6.134, 4.733, 8.687], [9.126, 5.378, 7.2], [7.634, 10.082, 6.157], [3.843, 5.244, 7.193], [3.666, 2.442, 19.493], [5.555, 7.724, 23.037], [5.554, 10.447, 22.844], [0.318, 2.338, 19.479], [9.055, 7.724, 23.036], [7.307, 5.238, 24.799], [2.784, 8.935, 16.296], [7.366, 3.837, 20.976], [9.057, 10.447, 22.844], [0.304, 2.797, 24.849], [9.055, 3.945, 24.425], [9.1, 5.007, 20.677], [7.307, 2.394, 19.532], [3.804, 5.238, 24.799], [9.053, 2.473, 23.036], [3.954, 7.407, 19.358], [3.804, 8.046, 24.851], [7.304, 2.796, 24.854], [9.138, 10.048, 20.791], [0.265, 1.134, 21.214], [8.669, 6.11, 19.072], [9.056, 9.194, 24.427], [0.305, 8.046, 24.85], [0.306, 10.489, 24.801], [3.637, 7.589, 17.381], [1.95, 5.078, 20.697], [2.252, 10.05, 14.502], [0.916, 9.094, 17.101], [3.924, 6.367, 21.222], [7.279, 6.362, 21.244], [0.378, 9.161, 20.443], [0.304, 5.239, 24.799], [2.055, 3.944, 24.425], [7.321, 7.508, 19.57], [3.901, 1.093, 21.122], [7.395, 9.029, 20.977], [7.305, 10.487, 24.801], [7.243, 1.068, 21.089], [1.961, 3.546, 19.074], [9.056, 5.198, 22.841], [5.643, 6.185, 19.189], [2.056, 10.447, 22.844], [5.555, 5.198, 22.843], [5.555, 2.473, 23.038], [9.175, 0.785, 19.203], [5.555, 3.945, 24.426], [7.304, 6.609, 23.325], [5.687, 8.709, 19.166], [0.277, 3.796, 20.881], [2.259, 6.336, 19.239], [2.055, 2.472, 23.036], [8.796, 8.822, 18.694], [3.805, 2.797, 24.852], [3.804, 1.358, 23.327], [5.544, 4.895, 20.776], [7.305, 8.046, 24.853], [2.054, 5.198, 22.842], [2.055, 9.194, 24.426], [0.249, 6.257, 21.244], [5.561, 3.424, 19.314], [0.304, 6.608, 23.324], [5.556, 9.194, 24.427], [0.303, 1.358, 23.326], [2.054, 7.724, 23.034], [3.805, 10.488, 24.802], [2.013, 1.001, 19.235], [5.392, 2.136, 15.218], [1.991, 10.242, 20.77], [4.046, 2.506, 17.4], [7.304, 1.358, 23.327], [3.804, 6.609, 23.325], [5.561, 10.149, 20.606], [9.361, 3.7, 15.827], [3.41, 7.847, 14.618], [5.445, 5.048, 16.524], [2.08, 2.357, 15.039], [8.016, 1.706, 14.519], [8.825, 2.099, 16.285], [6.04, 10.245, 15.497], [3.614, 9.091, 20.499], [7.21, 2.119, 17.32], [9.057, 3.372, 19.083], [0.314, 5.961, 17.18], [5.982, 7.214, 12.298], [3.843, 10.448, 16.919], [5.584, 0.918, 18.959], [3.706, 3.873, 20.923], [6.41, 0.854, 14.123], [9.86, 10.012, 17.676], [10.445, 1.562, 17.254], [8.85, 10.331, 16.253], [5.231, 1.176, 16.948]]}, "structure_after_r2SCAN": {"cell_angstrom": [10.5, 10.5, 30.0], "elements": "O Si Si O O O Si O O O O Si O Si Si O Si Si O O O Si Si O O O O O O O O O Si O O O Si Si O O O Si O O O O Si O Si O Si O O O O Si O O Si Si O O Si Si O O Si O Si O O O Hf O O Hf O O Hf O O O Hf Hf Hf O O Hf O O Hf O O Hf O O O Hf O O O O O O Hf Hf O O O O O O O O O O O Hf Hf O O O O O O Hf Hf O O Hf O O Hf Hf Hf O O O O Hf O Hf Hf Hf O O Cs Cs O Nb O O O O Cs Cs O O O Nb Nb O O Nb", "tags": "11011110011110101111101110110111100101000000001100000110011111001001000012212211222112212211122211111112211121121222122111212212221122222111122111111111111111111111", "positions_angstrom": [[1.699, 2.673, 9.469], [1.877, 8.164, 9.287], [0.545, 3.571, 8.747], [0.828, 2.416, 11.923], [10.27, 4.346, 9.938], [8.494, 2.707, 11.738], [4.946, 2.596, 11.529], [4.433, 6.752, 5.16], [5.133, 9.379, 5.656], [8.54, 9.692, 10.511], [4.865, 5.496, 9.4], [9.562, 5.595, 10.677], [9.652, 0.509, 12.524], [8.955, 9.348, 6.796], [2.876, 8.697, 13.548], [5.259, 4.156, 5.216], [0.372, 7.827, 11.8], [8.68, 9.746, 12.146], [1.68, 8.058, 12.656], [5.175, 2.167, 9.947], [8.317, 5.232, 11.681], [8.358, 6.497, 8.05], [3.786, 9.961, 10.974], [6.012, 3.796, 11.934], [3.396, 3.147, 11.579], [4.256, 7.725, 7.597], [8.969, 6.589, 9.542], [0.16, 6.233, 11.648], [6.817, 6.023, 7.974], [5.273, 1.398, 12.524], [9.523, 8.399, 12.501], [7.275, 9.859, 12.88], [5.809, 0.794, 9.301], [9.848, 2.943, 7.772], [9.446, 10.3, 8.01], [3.943, 9.289, 12.44], [4.066, 5.213, 5.594], [2.168, 2.251, 10.972], [5.896, 3.523, 7.626], [5.955, 1.586, 5.7], [10.474, 4.151, 5.483], [6.244, 3.152, 6.08], [1.408, 8.662, 7.833], [2.59, 8.597, 5.592], [10.284, 9.016, 5.871], [8.441, 7.936, 7.37], [7.492, 3.9, 11.284], [9.894, 1.355, 10.039], [6.064, 0.06, 6.314], [7.864, 3.404, 5.894], [1.165, 8.214, 6.3], [2.559, 4.74, 5.146], [1.379, 4.453, 7.649], [7.397, 1.056, 9.196], [2.759, 0.74, 11.006], [1.242, 4.994, 6.098], [0.971, 6.608, 6.129], [2.469, 6.636, 9.151], [9.846, 1.811, 11.599], [8.823, 0.327, 9.395], [5.262, 10.188, 10.341], [7.224, 4.083, 9.697], [9.262, 3.897, 6.558], [3.867, 6.323, 8.387], [3.104, 8.974, 9.909], [5.434, 0.229, 7.814], [4.122, 8.143, 5.999], [0.613, 8.347, 10.278], [6.134, 4.733, 8.687], [9.126, 5.378, 7.2], [7.634, 10.082, 6.157], [3.843, 5.244, 7.193], [3.493, 1.693, 19.491], [5.38, 6.985, 22.966], [5.379, 9.708, 22.772], [0.194, 1.563, 19.287], [8.88, 6.985, 22.964], [7.132, 4.499, 24.727], [2.644, 8.359, 16.281], [7.23, 3.108, 20.838], [8.882, 9.708, 22.773], [0.129, 2.058, 24.777], [8.88, 3.206, 24.354], [8.914, 4.306, 20.609], [7.049, 1.641, 19.455], [3.629, 4.499, 24.727], [8.878, 1.734, 22.964], [3.744, 6.659, 19.254], [3.629, 7.307, 24.779], [7.13, 2.057, 24.782], [8.993, 9.398, 20.756], [0.057, 0.408, 21.095], [8.52, 5.336, 18.974], [8.881, 8.455, 24.356], [0.13, 7.307, 24.779], [0.131, 9.75, 24.73], [3.323, 6.828, 17.263], [1.734, 4.31, 20.629], [2.308, 9.737, 14.621], [0.686, 8.467, 16.91], [3.8, 5.666, 21.119], [7.068, 5.658, 21.121], [0.132, 8.455, 20.207], [0.129, 4.5, 24.727], [1.881, 3.205, 24.354], [7.122, 6.723, 19.348], [3.729, 0.313, 21.069], [7.359, 8.28, 20.641], [7.13, 9.748, 24.73], [7.115, 0.31, 21.032], [1.792, 2.79, 19.028], [8.882, 4.459, 22.77], [5.456, 5.437, 19.038], [1.881, 9.708, 22.772], [5.381, 4.459, 22.771], [5.381, 1.734, 22.967], [8.868, -0.18, 18.961], [5.381, 3.206, 24.354], [7.13, 5.87, 23.254], [5.46, 7.961, 19.093], [-0.007, 3.062, 20.671], [2.065, 5.558, 19.186], [1.881, 1.733, 22.964], [8.377, 7.824, 17.807], [3.63, 2.058, 24.78], [3.63, 0.619, 23.255], [5.361, 4.195, 20.703], [7.131, 7.307, 24.781], [1.879, 4.459, 22.771], [1.88, 8.455, 24.355], [0.069, 5.523, 21.174], [5.338, 2.713, 19.28], [0.129, 5.869, 23.253], [5.381, 8.455, 24.356], [0.129, 0.619, 23.254], [1.88, 6.985, 22.963], [3.63, 9.749, 24.73], [1.877, 0.258, 19.2], [4.991, 1.596, 15.23], [1.787, 9.48, 20.686], [3.776, 1.726, 17.409], [7.129, 0.619, 23.256], [3.63, 5.87, 23.253], [5.378, 9.391, 20.516], [9.368, 3.164, 15.936], [3.495, 7.539, 14.504], [5.022, 4.271, 16.45], [1.797, 2.025, 15.082], [7.75, 1.571, 14.769], [8.758, 1.671, 16.637], [5.944, 9.828, 15.388], [3.384, 8.348, 20.369], [6.854, 1.491, 17.304], [8.832, 2.454, 18.708], [0.137, 5.486, 17.097], [6.424, 7.307, 14.172], [3.861, 9.577, 17.139], [5.431, 0.195, 18.967], [3.515, 3.148, 20.9], [6.309, 0.679, 14.132], [9.52, 9.221, 17.439], [10.445, 0.945, 17.298], [8.749, 10.077, 16.03], [5.066, 0.505, 16.895]]}, "run_times": ["melt and quench of 2 cells with the learned potential PET-MAD, 64 runs (164 atoms): 2,175 to 7,073 s each on 4 vCPUs (AMD EPYC, Intel Xeon).", "r²SCAN relaxation, 127 runs (164 atoms): 113 to 1,420 s each on 16 vCPUs (AMD EPYC, Intel Xeon).", "HSE06 single point, 4 runs (164 atoms): 481 to 994 s each on 16 vCPUs (AMD EPYC, Intel Xeon)."]}